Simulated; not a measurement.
{"formula": "GaSb", "space_group": "F-43m", "property": "relaxed structure and ground state", "method": {"name": "LAK", "program": "VASP 6.6.1", "in_general": "The crystal is relaxed with density functional theory in VASP, a plane-wave PAW code, using LAK, a meta-GGA functional, with spin. DFT starts from a learned potential's guess (PET-MAD or PET-OMat) where that lies near the starting structure, and from the starting structure too where the guess goes far. A few collinear magnetic orders are tried wherever a moment survives, and the relaxation keeps the starting symmetry unless such an order lowers it. All this is at 0 K, for perfectly ordered crystals, without zero-point energy, spin–orbit coupling, a Hubbard U or long-range dispersion forces. VASP gives the energies, forces and stresses, and our own optimiser moves the atoms and the cell, with the stress corrected for the finite cutoff."}, "values": {"volume_Å3_per_atom": 30.78, "density_g_per_cm3": 5.16, "formation_energy_eV_per_atom": -0.289, "band_gap_eV": 0.15, "least_direct_gap_eV": 0.15, "magnetic_order": "none"}, "structure": {"cell": {"a": 6.268}, "sites": [["Ga", "4a", 0, 0, 0], ["Sb", "4c", 0.25, 0.25, 0.25]], "relaxed_in": "LAK", "starting_structure": "a calculated one from the Materials Project", "before_relaxation": {"space_group": "F-43m", "cell": {"a": 6.137}, "sites": [["Ga", "4a", 0, 0, 0], ["Sb", "4c", 0.25, 0.25, 0.25]]}}, "notes_on_the_results": {"notes": ["Relaxed GaSb: space group F-43m, 2 atoms in the primitive cell, 30.78 Å³ per atom, 5.16 g/cm³", "Neighbours: Ga has 4 Sb at 2.71 Å [tetrahedron]. Sb has 4 Ga at 2.71 Å [tetrahedron].", "Formation energy: −0.289 eV per atom, from α-Ga (space group Cmce) and rhombohedral Sb (space group R-3m).", "Magnetism: no moments survive from a start with parallel spins.", "Band gap (LAK): 0.15 eV, direct, at Γ."]}, "run_times": {"this_calculation": ["VASP, LAK single point, 2 runs (2 atoms): 25 s (5×5×5 k-mesh, spin-polarised, light settings) and 39 s (7×7×7 k-mesh) on 4 vCPUs (AMD EPYC).", "The learned potential PET-OMat, finite-difference Hessian to precondition DFT's relaxation (2 atoms): 10 s on 4 vCPUs (AMD EPYC).", "VASP, LAK relaxation (2 atoms, 6×6×6 k-mesh, 3 steps): 94 s on 4 vCPUs (AMD EPYC).", "VASP, LAK single point with band energies (2 atoms, 7×7×7 k-mesh, bands at 76 k-points): 1.9 min on 4 vCPUs (AMD EPYC).", "Together these used 19 vCPU-minutes."]}}